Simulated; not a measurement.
{"material": "rutile TiO₂ with 1 Al for Ti and 1 interstitial H in 16 formula units, in the lowest arrangement found, stress-free", "wanted": "its permittivity, soft modes and gap, as a capacitor's dielectric", "series": ["rutile TiO₂ with n times 1 Al for Ti and 1 interstitial H, in the lowest arrangement found, stress-free: the share changes", "rutile TiO₂ with 1 M for Ti and 1 interstitial H in 16 formula units, in the lowest arrangement found, stress-free: M changes", "rutile TiO₂ with 1 Al for Ti in 16 formula units, made neutral, in the lowest arrangement found, stress-free: what makes it neutral changes"], "method": "Plane-wave PAW DFT in VASP 6.6.1 (a patched build, r10), at 0 K and without spin, in a neutral periodic cell, Ti₁₅AlHO₃₂. It has a cutoff of 600 eV, mostly the GW potentials, a correction for Pulay stress, and 8 k-points, moved a quarter of a step off Γ. The learned potential PET-MAD relaxed all 10 distinct arrangements of the added and missing atoms. It then searched for distortions from 214 shaken starts, and PBEsol relaxed its lowest 6 minima and went on from the lowest. The arrangements had two searches, of which the second and longer favoured symmetric ones, and replaced the first only if PBEsol put it 3 meV per formula unit lower. Each functional relaxed the atoms and the lattice itself, and went on downhill wherever a vibration at Γ was unstable, alone or with a strain, whose stiffness was taken from the learned potential. So only distortions with this cell's period were tried. Force constants are by central differences: along all 144 directions in PBEsol, and along the soft and polar ones (17 in r²SCAN+rVV10 and 18 in the LDA) in the others, with PBEsol's between the rest. Optical permittivities and Born charges are by perturbation theory, which VASP doesn't have for meta-GGAs. So each permittivity that is labelled r²SCAN+rVV10 has that functional's structure and forces, but PBEsol's optical part and Born charges on that structure. For fields of 1 MV/cm, the atoms are relaxed at fixed strain under the field's forces on their zero-field Born charges, with the symmetry that the field leaves. Gaps are on a finer mesh through Γ. A hybrid's is for the r²SCAN+rVV10 structure, as PBEsol's gap there plus the hybrid's change from it on a coarse mesh. The dielectric-dependent hybrid is PBE0 with its share of exact exchange set to 1 over PBEsol's mean optical permittivity there.", "definitions": "Permittivities are relative and at fixed strain, for one domain with classical ions at 0 K, and have no part from moving walls, hopping defects or carriers. a, b and c are the conventional axes of the ideal rutile structure, as this cell deforms them. Where it shears them, values along a, b and c are along the three perpendicular directions that lie nearest to them. A mean is a third of the trace. A numerical range is for every force constant being 0.1 eV/Å² stiffer or softer, and a permittivity is given as over a value where a direction that carries a dipole is too flat to resolve. The permittivity between two fields is the change in electric displacement over the change in field, each applied to the relaxed cell. An axis's soft mode is the lowest transverse vibration that gives at least a tenth of the ions' permittivity along it, or else the one that gives most. Where several give about a tenth, a slight change in the forces can change which that is. A negative frequency is an imaginary one. A polar distortion is one that allows a polarisation which the ions on their ideal sites wouldn't, and may be only a dopant's off-centring. Shifts are from the nearest ideal sites, less the anions' mean shift. Their polarisation has no part from the electrons, and includes that of the atoms that move around a dopant or vacancy, which isn't ferroelectricity. Space groups hold within 0.012 Å, and coordinations are Hoppe's effective ones. A cell's framework is the bonds of the cations on Ti's sites, up to 1.3 times each one's mean length. The cell counts as its phase while it keeps most of the ideal framework's bonds, gains few others, and keeps roughly its shape, so it may be tilted, distorted, or rebuilt around a dopant.", "known_errors": ["Against measurements, where the first method is judged by marks that were set beforehand. In these checks alone, a cell with any polar distortion counts as having a 1/ε of 0, since none of the measured crystals is ferroelectric.", "1/ε of rutile, anatase, SnO₂ and GeO₂ at room temperature, in r²SCAN+rVV10, PBEsol and the LDA: 7 values are off by a mean 27%, 31% and 21%, or with signs −23%, −31% and −19% (mark 20%). That misses.", "1/ε of rutile, titanates and BaZrO₃ under 50 K, in r²SCAN+rVV10, PBEsol and the LDA: 6 values are off by a mean 32%, 49% and 31%, or with signs −27%, −49% and −2.7% (mark 20%). That misses.", "1/ε between undoped oxides or their axes, in r²SCAN+rVV10, PBEsol and the LDA: 20 changes are off by 23%, 24% and 26% of their mean size (mark 50%); the sign is right in 20, 20 and 20 of 20 (mark 80%). That passes. Scored again afterwards, with each polar cell's own permittivity: 20 changes are off by 24%, 26% and 26% of their mean size; the sign is right in 20, 19 and 20 of 20.", "1/ε with doping or alloying, in rutile, perovskites and MgO, where Al in rutile has only a sign, in r²SCAN+rVV10, PBEsol and the LDA: 7 changes are off by 132%, 122% and 136% of their mean size (mark 50%); the sign is right in 8, 5 and 7 of 10 (mark 80%). That misses. Scored again afterwards, with each polar cell's own permittivity: 7 changes are off by 62%, 72% and 63% of their mean size; the sign is right in 8, 6 and 7 of 10.", "SrTiO₃'s permittivity between ±1 MV/cm at room temperature, from a fit that is probably extrapolated, and which of two directions in rutile a field lowers more, in r²SCAN+rVV10, PBEsol and the LDA: 1 value is off by 39%, 54% and 17%, or with signs 39%, 54% and 17% (mark 30%); the sign is right in 1, 1 and 1 of 1 (mark 100%). That misses.", "Undoped oxides' soft modes at room temperature, in r²SCAN+rVV10, PBEsol and the LDA: 11 values are off by a mean 17%, 27% and 15%, or with signs −14%, −27% and −9% (mark 15%). That misses.", "Undoped oxides' lattice constants at room temperature, in r²SCAN+rVV10, PBEsol and the LDA: 12 values are off by a mean 0.2%, 0.3% and 1.2%, or with signs −0.2%, −0.3% and −1.2% (mark 0.5%). That passes.", "Undoped oxides' optical permittivity, which for the first method is PBEsol's on its structure, in r²SCAN+rVV10, PBEsol and the LDA: 7 values are off by a mean 15%, 16% and 15%, or with signs 15%, 16% and 15% (mark 10%). That misses.", "Undoped oxides' gaps, mostly optical ones, in HSE06, the dielectric-dependent hybrid, r²SCAN+rVV10, PBEsol and the LDA: 18 values are off by a mean 8%, 6%, 29%, 42% and 40%, or with signs −2.6%, 3.0%, −29%, −42% and −40% (mark 10%); 11 changes are off by 38%, 20%, 38%, 48% and 43% of their mean size (mark 50%); the sign is right in 10, 11, 10, 9 and 10 of 11 (mark 80%). That passes.", "Undoped rutile TiO₂ is much too soft here. Its permittivity in r²SCAN+rVV10 is about 270 along a and 440 along c, against a measured 90 and 167 at room temperature, and 115 and 251 at 4 K (Samara and Peercy). So it probably turns polar too readily with strain or dopants. In PBEsol even the stress-free crystal distorts, by its vibration at (½, ½, ¼), which the real one doesn't.", "A ferroelectric cell's permittivity is that of one frozen domain. So a dopant or strain that makes it more polar can lower it here, and yet raise it at room temperature, by bringing the Curie point nearer. No such permittivity has a check against measurements.", "A finer k-mesh moved a soft mode's force constant by up to 0.1 eV/Å² in rutile, anatase and SrTiO₃, which is about 3% of a permittivity of 100, and 30% of one of 1,000. Equivalent axes can differ by as much. Four cases were repeated whole on finer meshes, which moved their gaps by under 1%.", "In the first 63 repeats in Quantum ESPRESSO, with other potentials, PBEsol's 1/ε differed by a median 3%. Soft crystals differed more: KTaO₃'s permittivity was about 330 here and 2,500 there, and BaO's 109 and 75.", "A doped cell is one arrangement, and not an average over them. So the arrangement, and the cell's shape, can decide the sign of a change, and of a trend with the share.", "The learned potential slightly favours polar forms. Of the first 135 cells that were searched again from another seed, two ended lower, by 1 and 4 meV per formula unit. "], "doubts": ["Some of these results are doubtful; see the notes after them."], "static_permittivity_along_a_b_c": {"r²SCAN+rVV10": [141, 118, 236], "PBEsol": [201, 151, 468], "LDA": [121, 96.8, 197]}, "mean_static_permittivity": {"r²SCAN+rVV10": 165, "PBEsol": 273, "LDA": 138}, "principal_static_permittivities": {"r²SCAN+rVV10": [112, 145, 237], "PBEsol": [136, 214, 470], "LDA": [96.5, 121, 198]}, "optical_permittivity_along_a_b_c": {"PBEsol on the r²SCAN+rVV10 structure": [6.85, 6.76, 8.13], "PBEsol": [6.8, 6.71, 8.11], "LDA": [6.93, 6.83, 8.17]}, "along c (the most polarisable axis in PBEsol)": {"static_permittivity's_numerical_range": {"r²SCAN+rVV10": [220, 255], "PBEsol": [399, 580], "LDA": [187, 208]}, "permittivity_between_fields_of_±1_MV_per_cm": {"r²SCAN+rVV10": 193, "PBEsol": 252, "LDA": 175}, "polarisation_gained_in_each_field_uC_per_cm2": {"r²SCAN+rVV10": [17.36, 16.58], "PBEsol": [23.62, 20.79], "LDA": [15.61, 15.13]}, "energy_stored_in_each_field_J_per_cm3": {"r²SCAN+rVV10": [7.99, 7.57], "PBEsol": [9.61, 8.37], "LDA": [7.38, 7.09]}}, "soft_mode_along_a_b_c_per_cm": {"r²SCAN+rVV10": [75, 142, 76], "PBEsol": [62, 62, 53], "LDA": [80, 139, 86]}, "its_share_of_the_ions'_permittivity": {"r²SCAN+rVV10": [0.2, 0.15, 0.2], "PBEsol": [0.43, 0.19, 0.57], "LDA": [0.14, 0.17, 0.13]}, "the_cell's_lowest_and_highest_optical_vibration_per_cm": {"PBEsol": [53, 3299]}, "gap_eV": {"r²SCAN+rVV10": 2.29, "PBEsol": 1.93, "LDA": 1.92, "HSE06": 3.48, "dielectric-dependent hybrid": 3.18}, "dielectric-dependent_hybrid's_share_of_exact_exchange": 0.138, "space_group": {"r²SCAN+rVV10": "P1, whose arrangement is itself polar", "PBEsol": "P1, whose arrangement is itself polar", "LDA": "P1, whose arrangement is itself polar"}, "a_b_c_A": {"r²SCAN+rVV10": [4.616, 4.552, 2.946], "PBEsol": [4.626, 4.56, 2.937], "LDA": [4.592, 4.506, 2.916]}, "angles_deg": {"r²SCAN+rVV10": [90.0, 90.0, 89.6], "PBEsol": [90.0, 90.0, 89.6], "LDA": [90.0, 90.0, 89.6]}, "volume_per_formula_unit_A3": {"r²SCAN+rVV10": 30.95, "PBEsol": 30.97, "LDA": 30.17}, "mean_polar_shift_of_Ti_along_a_b_c_A": {"r²SCAN+rVV10": [0.004, 0.032, -0.003], "PBEsol": [0.003, 0.036, -0.006], "LDA": [0.004, 0.028, -0.002]}, "polarisation_of_the_ions'_shifts_by_formal_charges_uC_per_cm2": {"r²SCAN+rVV10": 6.0, "PBEsol": 6.6, "LDA": 5.1}, "what_explains_them_in_r²SCAN+rVV10": {"by_element": {"Ti": {"mean_bond_A": 1.948, "shortest_bond_A": 1.825, "coordination": 5.8, "largest_shift_A": 0.23, "mean_PBEsol_born_charge_along_a_b_c_e": [6.02, 5.87, 7.3]}, "Al": {"mean_bond_A": 1.909, "shortest_bond_A": 1.885, "coordination": 6.0, "largest_shift_A": 0.02, "mean_PBEsol_born_charge_along_a_b_c_e": [3.75, 3.77, 3.88]}, "O": {"largest_shift_A": 0.19, "mean_PBEsol_born_charge_along_a_b_c_e": [-2.96, -2.89, -3.56]}, "H": {"mean_bond_A": 0.978, "shortest_bond_A": 0.978, "coordination": 1.0, "largest_shift_A": 0.2, "mean_PBEsol_born_charge_along_a_b_c_e": [0.56, 0.73, 0.49]}}, "framework's_bonds": {"ideal": 96, "lost": 0, "new": 0}, "valence_edge": {"over_the_mean_potential_at_the_oxygen_cores_eV": 122.74, "elements'_shares": {"O": 0.98}}, "conduction_edge": {"over_the_mean_potential_at_the_oxygen_cores_eV": 125.03, "elements'_shares": {"Ti": 0.95, "O": 0.05}}}, "changes": {"from": "rutile TiO₂, stress-free", "1000 over the mean static permittivity": {"r²SCAN+rVV10": 3.0, "PBEsol": 1.6, "LDA": 3.1, "methods_agree_on_the_sign": "yes"}, "the permittivity between fields of ±1 MV/cm along the most polarisable axis": {"r²SCAN+rVV10": -111.0, "PBEsol": -163.0, "LDA": -97.0, "methods_agree_on_the_sign": "yes"}, "the gap, in eV": {"r²SCAN+rVV10": 0.08, "PBEsol": 0.06, "LDA": 0.08, "HSE06": 0.08, "dielectric-dependent hybrid": 0.18, "methods_agree_on_the_sign": "yes"}}, "r²SCAN+rVV10_structure": {"cell_A": [[4.633, 4.57, 5.893], [4.634, 4.57, -5.892], [-4.598, 4.534, -5.892]], "fractional_positions": {"Ti": "0.1296 0.3716 0.0061; 0.9972 0.0017 0.0013; 0.3744 0.1226 0.0009; 0.1453 0.8773 0.5079; 0.9967 0.5052 0.4981; 0.3671 0.6212 0.4974; 0.2596 0.2537 0.5056; 0.5133 0.0120 0.4977; 0.8850 0.1386 0.5082; 0.2520 0.7448 0.0038; 0.6234 0.8741 0.0001; 0.5088 0.4904 0.0158; 0.8771 0.6234 0.0056; 0.7458 0.2608 0.9822; 0.7380 0.7280 0.5118", "Al": "0.6222 0.3741 0.4986", "O": "0.1007 0.0955 0.5060; 0.2258 0.2789 0.6971; 0.4760 0.0281 0.6971; 0.0250 0.4698 0.3058; 0.1006 0.5935 0.0070; 0.2749 0.2186 0.3056; 0.1495 0.1537 0.9950; 0.3510 0.3433 0.0073; 0.6049 0.0911 0.0135; 0.0232 0.9689 0.8007; 0.2714 0.7212 0.8029; 0.1491 0.6553 0.4944; 0.3521 0.8419 0.5045; 0.5222 0.4706 0.8033; 0.2237 0.7787 0.1950; 0.4030 0.4005 0.4956; 0.5998 0.5859 0.5063; 0.7716 0.2221 0.7978; 0.4760 0.5265 0.2001; 0.6484 0.1601 0.4941; 0.8447 0.3504 0.5040; 0.7267 0.2794 0.1958; 0.9741 0.0316 0.1925; 0.7259 0.7787 0.6970; 0.9759 0.5295 0.6972; 0.5250 0.9667 0.3066; 0.3993 0.9037 0.9955; 0.7734 0.7188 0.3061; 0.6500 0.6531 0.9969; 0.8499 0.8445 0.0053; 0.8988 0.4054 0.9934; 0.8836 0.9148 0.4700", "H": "0.7994 0.9806 0.3195"}}, "notes_on_the_results": {"doubts": ["The functionals differ more than twofold on the static permittivity along c (the most polarisable axis in PBEsol).", "In r²SCAN+rVV10 and PBEsol the cell is polar, so its permittivity may be a frozen ferroelectric's, and far from that at room temperature."]}, "run_times": ["a search with the learned potential PET-MAD, 2 runs (49 atoms): 288 to 297 s each on 16 vCPUs (AMD EPYC).", "a search with the learned potential PET-MAD, 2 runs (49 atoms): 268 to 524 s each on 32 vCPUs (AMD EPYC).", "PBEsol relaxation in VASP, 9 runs (49 atoms): 267 to 1,209 s each on 32 vCPUs (AMD EPYC, Intel Xeon).", "PBEsol forces on displaced atoms in VASP, 36 runs (49 atoms): 1,003 to 5,011 s each on 32 vCPUs (AMD EPYC, Intel Xeon).", "forces on displaced atoms in VASP, with no result as it passed its time limit: 9,004 s on 32 vCPUs (AMD EPYC).", "r²SCAN+rVV10 relaxation in VASP, 3 runs (49 atoms): 1,265 to 1,861 s each on 32 vCPUs (AMD EPYC, Intel Xeon).", "PBEsol permittivity and Born charges by perturbation theory in VASP, 3 runs (49 atoms): 1,971 to 2,816 s each on 32 vCPUs (AMD EPYC, Intel Xeon).", "r²SCAN+rVV10 forces on displaced atoms in VASP, 19 runs (49 atoms): 909 to 4,974 s each on 32 vCPUs (AMD EPYC, Intel Xeon).", "r²SCAN+rVV10 relaxation under constant forces in VASP, 4 runs (49 atoms): 1,492 to 2,499 s each on 32 vCPUs (AMD EPYC).", "r²SCAN+rVV10 levels on a fine mesh in VASP (49 atoms): 1,337 s on 32 vCPUs (AMD EPYC).", "PBEsol relaxation under constant forces in VASP, 3 runs (49 atoms): 492 to 1,245 s each on 32 vCPUs (AMD EPYC, Intel Xeon).", "PBEsol levels on a fine mesh in VASP, 3 runs (49 atoms): 732 to 1,054 s each on 32 vCPUs (AMD EPYC).", "LDA relaxation in VASP, 2 runs (49 atoms): 339 to 1,133 s each on 32 vCPUs (AMD EPYC).", "LDA forces on displaced atoms in VASP, 12 runs (49 atoms): 161 to 1,512 s each on 32 vCPUs (AMD EPYC, Intel Xeon).", "LDA permittivity and Born charges by perturbation theory in VASP (49 atoms): 2,930 s on 32 vCPUs (AMD EPYC).", "LDA relaxation under constant forces in VASP, 2 runs (49 atoms): 768 to 965 s each on 32 vCPUs (AMD EPYC).", "LDA levels on a fine mesh in VASP (49 atoms): 863 s on 32 vCPUs (AMD EPYC).", "HSE06 single point in VASP, 2 runs (49 atoms): 1,504 to 2,660 s each on 32 vCPUs (AMD EPYC).", "dielectric-dependent hybrid single point in VASP (49 atoms): 1,966 s on 32 vCPUs (Intel Xeon)."]}